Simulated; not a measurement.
{"formula": "Pd14AgZn", "space_group": "Amm2", "property": "electric field gradients and quadrupole couplings", "method": {"name": "r²SCAN", "program": "our DFT code", "known_error": "In our tests on 74 crystals, none a known magnet or with a U, 83 quadrupole couplings lay typically 10% from the measured ones, but small ones can be far off, and in four salts with nearly degenerate d orbitals Fe's Mössbauer splittings were mostly 1.6 to 3 times too large."}, "notes": ["The gradients are for atoms at rest. Vzz is the tensor's principal value of largest size. A coupling is the size of eQVzz/h, for the isotope's tabulated quadrupole moment Q (Stone, IAEA, INDC(NDS)-0833, 2021). A site's number counts its element's sites in the structure's order.", "The gradients are those of the magnetic state, whose order, uneven filling of the orbitals or slight distortion can give a site a gradient or an asymmetry that the structure's symmetry forbids. Where it makes a site's atoms differ, the largest is given. An NQR line leaves out the hyperfine field of that order, which would split it."], "caution": "Some of these results are doubtful; see the notes after them.", "values": {"sites": {"Pd1": {"Vzz_1e21_V_per_m2": 0.47, "asymmetry": 0.95, "isotope": "105Pd", "quadrupole_coupling_size_MHz": 7.49, "highest_NQR_line_MHz": 2.0}, "Pd2": {"Vzz_1e21_V_per_m2": -1.24, "asymmetry": 0.11, "isotope": "105Pd", "quadrupole_coupling_size_MHz": 19.8, "highest_NQR_line_MHz": 5.93}, "Pd3": {"Vzz_1e21_V_per_m2": -2.04, "asymmetry": 0.33, "isotope": "105Pd", "quadrupole_coupling_size_MHz": 32.6, "highest_NQR_line_MHz": 9.59}, "Pd4": {"Vzz_1e21_V_per_m2": -1.14, "asymmetry": 0.25, "isotope": "105Pd", "quadrupole_coupling_size_MHz": 18.1, "highest_NQR_line_MHz": 5.37}, "Pd5": {"Vzz_1e21_V_per_m2": -0.78, "asymmetry": 0.78, "isotope": "105Pd", "quadrupole_coupling_size_MHz": 12.5, "highest_NQR_line_MHz": 3.43}, "Pd6": {"Vzz_1e21_V_per_m2": -2.02, "asymmetry": 0.33, "isotope": "105Pd", "quadrupole_coupling_size_MHz": 32.2, "highest_NQR_line_MHz": 9.46}, "Pd7": {"Vzz_1e21_V_per_m2": -1.66, "asymmetry": 0.2, "isotope": "105Pd", "quadrupole_coupling_size_MHz": 26.4, "highest_NQR_line_MHz": 7.87}, "Ag": {"Vzz_1e21_V_per_m2": 4.25, "asymmetry": 0.19}, "Zn": {"Vzz_1e21_V_per_m2": 1.67, "asymmetry": 0.4, "Vzz_axis": "along b (towards a neighbouring Ag)", "isotope": "67Zn", "quadrupole_coupling_size_MHz": 4.92, "highest_NQR_line_MHz": 1.43}}}, "structure": {"cell": {"a": 9.085, "b": 5.521, "c": 9.565}, "sites": [["Pd", "2a", 0, 0, 0], ["Pd", "2a", 0, 0, 0.4994], ["Pd", "4c", 0.2482, 0, 0.6649], ["Pd", "4c", 0.2543, 0, 0.1669], ["Pd", "4d", 0, 0.2493, 0.2498], ["Pd", "4e", 0.5, 0.2486, 0.5799], ["Pd", "8f", 0.2519, 0.2476, 0.4152], ["Ag", "2b", 0.5, 0, 0.8295], ["Zn", "2b", 0.5, 0, 0.3314]], "relaxed_in": "r²SCAN", "starting_structure": "a calculated one from the Alexandria database"}, "ground_state": {"method": "r²SCAN", "program": "our DFT code", "energy_above_hull_meV_per_atom": 27, "magnetic_order": "ferromagnetic", "kind_of_order_is_decided_in_this_method": false}, "notes_on_the_results": {"notes": ["The gradient at Pd1, Pd2, Pd3, Pd4, Pd5, Pd6 and Pd7 is what is left of large parts that cancel. In our repeats of gradients over 0.3 × 10²¹ V/m² that passed our other checks, our DFT code's and VASP's sizes differed by over a quarter at 3 of 36 sites of Pd and 12 of 55 of Pt.", "At Pd1, Pd2, Pd3, Pd4, Pd5, Pd6, Pd7 and Ag, a coarser mesh of k-points may change the gradient by up to a quarter, or by 0.04 × 10²¹ V/m² where it is small.", "Where the asymmetry is near 1, Vzz's sign and axis say little.", "The remaining notes are on the crystal's structure and ground state.", "The magnetic order is undecided, since the lowest states are too close to rank with confidence. DFT often gives a metal weak moments that the real one lacks, so this one's may not be real."]}, "run_times": {"this_property": ["Our DFT code, r²SCAN single point with electric field gradients, 2 runs (16 atoms, spin-polarised): 69 s (384 k-points) and 3.1 min (768 k-points) on 16 vCPUs (AMD EPYC)."]}}